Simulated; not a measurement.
{"formula": "KLiSO4", "space_group": "P6_3", "property": "lattice thermal conductivity", "of": {"temperature_K": 600}, "method": {"name": "the phonons' Boltzmann equation with three-phonon, four-phonon and isotope scattering, and wave-like tunnelling between branches, on forces from r²SCAN", "program": "The DFT code, phono3py 4.13 and FourPhonon 1.3, with our own scripts for the force constants", "known_error": "In our tests near 300 K, some in PBEsol, crystals that were too anharmonic for this method or had imaginary modes came out at 0.3 to 4 times the measured value."}, "notes": ["An element's sites are numbered in the order in which the structure lists them.", "Wavevectors q are in the reciprocal axes of the conventional cell.", "The remaining notes are on the crystal's structure and ground state.", "The gap in r²SCAN is typically 20 to 30% too narrow, by our tests."], "caution": "Some of these results are doubtful; see the notes after them.", "values": {"conductivity_W_per_m_K": null}, "structure": {"cell": {"a": 5.11, "c": 8.71}, "sites": [["K", "2a", 0, 0, 0], ["Li", "2b", "1/3", "2/3", 0.1871], ["S", "2b", "1/3", "2/3", 0.7983], ["O", "2b", "1/3", "2/3", 0.9683], ["O", "6c", 0.0574, 0.3946, 0.7432]], "relaxed_in": "r²SCAN", "starting_structure": "a measured one from the Crystallography Open Database"}, "ground_state": {"method": "r²SCAN", "program": "dft", "energy_above_hull_meV_per_atom": 0, "magnetic_order": "none"}, "notes_on_the_results": {"notes": ["The conductivity isn't settled, since at 600 K the calculated widths of its phonons are on average 54.0% of their frequencies, counting none as over 100%, and we trust this perturbation theory only up to 8%. Without four-phonon scattering, whose calculated rates are unsure once they are so high, the mean width would be 23.3%. The fitted force constants give no imaginary phonon.", "The solution itself came to 1.43 W/(m K), as a mean over directions. That and the figures below may be far off, and count as no values. In our tests, crystals that were too anharmonic mostly came out at 0.4 to 0.9 times their measured conductivities, but CuI at 4 times. The force constants were fitted to the forces in 100 randomly displaced supercells, with Born charges found by perturbation theory with r²SCAN.", "By direction, the solution came to 1.37 W/(m K) in the plane of a and b, and 1.54 along c.", "The heat capacity is 2.56 MJ/(m³ K). In displacements as large as classical thermal motion's, the cubic forces are 20% of the harmonic ones. The strongest bonds set that figure, which says little of a loosely held atom. Over all the modes, most of which carry little heat, the phonons' widths are on average 54.0% of their frequencies, and would be 23.3% without four-phonon scattering. Four-phonon collisions make 62% of the scattering of those that carry the heat.", "Half of the heat is carried by phonons below 186 cm⁻¹, and nine tenths below 615, in a spectrum that reaches 1201 and whose widest gap runs from 645 to 1008. Half is carried by free paths of over 0.07 nm, in modes that hold 12% of the heat capacity. Half is carried by phonons that are faster than 1.2 km/s, and half by those that live longer than 0.07 ps. These medians follow whichever modes still carry the heat, so more scattering can raise them.", "By frequency, in steps of 100 cm⁻¹ from zero, the shares of the heat are 29, 25, 4, 3, 27, 0 and 8%, with 3% above 700. By branch, counted from the lowest at each wavevector, the first 6 carry 5, 11, 3, 3, 3 and 2%, and the other 36 together 72%.", "These are the 8 modes with the largest shares of the heat on this mesh of 605 wavevectors, each with its number of equivalent wavevectors, its frequency, speed and lifetime, and their joint share: branch 2 at q = (1/11, 0, 1/5), ×12, 30 cm⁻¹, 2.6 km/s, 0.22 ps, 4.1%; branch 1 at q = (1/11, 0, 0), ×6, 17 cm⁻¹, 2.7 km/s, 0.37 ps, 3.8%; branch 2 at q = (2/11, 0, 1/5), ×12, 43 cm⁻¹, 2.5 km/s, 0.13 ps, 1.7%; branch 5 at q = (1/11, 1/11, 1/5), ×12, 72 cm⁻¹, 3.8 km/s, 0.03 ps, 0.9%; branch 2 at q = (1/11, 1/11, 1/5), ×12, 39 cm⁻¹, 2.5 km/s, 0.07 ps, 0.9%; branch 24 at q = (1/11, 0, 1/5), ×12, 444 cm⁻¹, 2.0 km/s, 0.13 ps, 0.9%; branch 2 at q = (0, 0, 1/5), ×2, 25 cm⁻¹, 2.1 km/s, 0.27 ps, 0.7%; branch 4 at q = (1/11, 0, 2/5), ×12, 59 cm⁻¹, 2.8 km/s, 0.05 ps, 0.7%. The modes nearest Γ also stand for the longer waves that the mesh misses, so their shares, and those of the lowest frequencies, depend on the mesh. The four-phonon rates are sampled at random, so the lifetime and share of a mode that is scattered mostly that way can be far off.", "It would be 11% higher without four-phonon scattering, the same with one isotope of each element, and the same by relaxation times. Tunnelling between modes gives 98% of it, or 1.4 W/(m K), which is left out of the shares of the heat above. In grains of 100 nm, whose walls scatter every phonon, it is 1.43 W/(m K), or 100% as much. Of the heat in those grains, tunnelling aside, half is carried below 186 cm⁻¹ and nine tenths below 615, and the lowest three branches carry 19%. With the bulk crystal's tunnelling, the conductivity within such a grain is 1.37 W/(m K) along a, 1.37 along b and 1.54 along c. Tunnelling isn't calculated again for the mean values without four-phonon scattering, with one isotope of each element and in grains, but is held at 1.4 W/(m K).", "By the fitted force constants, the lowest optical mode at Γ is 62 cm⁻¹, with 77% of its kinetic energy on O (73% on O2) and 17% on S; and the lowest mode of the waves that double the cell, at A, is 28 cm⁻¹, with 77% of its kinetic energy on O (65% on O2 and 12% on O1) and 12% on K. Under 40 cm⁻¹ the fit can be off by tens of cm⁻¹, and can hide a weak instability.", "At 600 K its phonons are strongly damped. Heat then also shifts their frequencies, which is left out, and can change the value by a third or more. The widths and the four-phonon share may be too high, and the conductivity too low, since the crystal has stiff bonds, with phonons up to 1201 cm⁻¹, and where such bonds swing, as in a molecular ion, this method can overstate four-phonon scattering.", "A separate calculation of its harmonic spectrum, by frozen waves, found no imaginary mode at its own wavevectors."]}, "run_times": {"this_property": ["Drawing of randomly displaced supercells: 2 s on 4 vCPUs (Intel Xeon).", "r²SCAN single point, 72 runs: from 7 s (70 atoms, 4 k-points) to 15 s (70 atoms, 2×2×2 k-mesh) on 16 vCPUs, summing to 13 min.", "r²SCAN single point, 32 runs: from 13 s (42 atoms, 6 k-points) to 22 s (42 atoms, 2×2×2 k-mesh) on 4 vCPUs, summing to 9.4 min.", "r²SCAN DFPT permittivity and Born charges with their ground state (14 atoms, 75 k-points, further k-points of its own for the field's response): 9 s on 16 vCPUs (AMD EPYC).", "phono3py and FourPhonon, phonon Boltzmann transport with three-phonon scattering and randomly sampled four-phonon processes, after a fit of force constants to given forces (14 atoms, 605 three-phonon q-points): 4.1 min on 16 vCPUs (AMD EPYC).", "Together these used 5.1 vCPU-hours."]}}